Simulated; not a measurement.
{"property": "capture of carriers at a defect's level", "host": "wurtzite AlN", "formula": "AlN", "space_group": "P6_3mc", "defect": "Ru on a site of Al", "symbol": "Ru_Al", "level": "(+2/+1)", "series": ["Capture at the levels of Ru_Al in wurtzite AlN", "Capture at the (+2/+1) level of Ru_Al in wurtzite AlN, alone and with a neighbouring defect", "Capture at the (+2/+1) level of defects on a site of Al in wurtzite AlN", "Capture at the (+2/+1) level of Ru on a cation's site, in several hosts"], "method": "Every value is calculated by DFT, and not measured, in our plane-wave PAW DFT code. Each is under its method's name: the screened hybrid HSE06; DD-r²SCAN, which is r²SCAN with a share of 1/ε∞ = 0.236 of unscreened exact exchange; the middle-range hybrid HISS; or plain r²SCAN, whose gap is too narrow. The cell has 160 sites, on r²SCAN's lattice, with one mean-value k-point and smooth cutoffs centred on 480 eV (HSE06 and HISS) and 510 eV (DD-r²SCAN and r²SCAN). Each charge's start came from a search of many sites, shapes and spins in r²SCAN and HSE06. HSE06 relaxed those starts. To find two states that a downhill path joins, one charge's structure is then given the other charge and relaxed. Each method relaxed both states at those spins, and followed each along the line through the minima, with closed shells kept unpolarised. Lower electronic states were searched for at both minima's structures, and not at the other points. The points take a looser SCF tolerance than the default, which moved a test's energy by under 0.2 meV. Where the carrier leaves its orbital on the defect, the difference of the two curves is extended as a straight line. Levels have Kumagai and Oba's correction (Phys. Rev. B 89, 195205), and count from that method's own band edges. The ions beyond the cell are added, as a second vibration that a point charge displaces, to the relaxation energies, Huang–Rhys factors, light, barriers and cross-sections. Cross-sections follow Alkauskas, Yan and Van de Walle (Phys. Rev. B 90, 075202), on each method's anharmonic curves. All take HSE06's electron–phonon coupling with the bands within 26 meV of the edge, uncorrected for the cell's charge, and a point charge's Sommerfeld factor at HSE06's harmonic mean mass. That analysis is by our own code. There is no spin–orbit coupling, dispersion term, vibrational entropy or narrowing of the gap by vibrations.", "lab_check": {"result": "This kind missed most of the marks that were set before it was compared with measurements. Only its levels passed. The figures are HSE06's, mostly for Si, Ge and GaN, and no gate oxide or silicon nitride was checked.", "levels": "Passed in HSE06 and DD-r²SCAN, and missed in the other two. 55 of 57 were found, and missed by 0.13 eV on average (10% of the gap), and by up to 0.67. DD-r²SCAN's missed by 0.13, HISS's by 0.18 and r²SCAN's by 0.28. Differences within a host missed by 0.14 eV, which is 90% of their mean size, though those over 0.2 eV had the right sign in 93% of pairs. The only three in oxides (Ga₂O₃ and ZnO) were all about 0.4 eV too shallow (34 to 71% of their depth). HSE06's gaps of GaN and AlN are 8% too narrow, and the other hybrids' 5 to 16% too wide. Oxides' gaps may be further off.", "relaxation_energies": "Missed. 20 were too large by 0.17 eV on average (53% of the measured mean), as an offset and not a factor, and the other hybrids' were larger still. In GaN about 0.07 eV of that comes from how the measured ones are defined. Changes within a host were good to 28%, and those over 0.1 eV had the right sign in 96% of pairs. Ten phonon energies were 37% too low, largely as they leave out the ions beyond the cell.", "light": "Missed. All 16 energies were too low, by 0.45 eV on average (17%; DD-r²SCAN's missed by 12% and HISS's by 11%) and by up to 1.3 in ZnO, though changes over 0.2 eV within a host all had the right sign. Ten widths in GaN were within 11% on average, but their order was unreliable.", "cross_sections": "Missed badly. 30 of 44 got a value. The 16 that release under three times their relaxation energy were off by a median factor of 10, and by up to 10⁵. The other 14 were off by a median factor of about 6,000, and by up to 10¹⁰ or more, nearly all too low, as were all 7 at attractive centres.", "barriers": "Missed. The cross-sections' own had a value for only 11, which missed by 0.02 eV on average, or as much as their size. Of the 16 classical barriers on the curves, 8 were under 0.1 eV, and the rest were 0.12 to 2.3 eV. So a high barrier or a small cross-section here doesn't show that the real capture is slow."}, "known_error": "A random sample, of 69 levels of 25 defects, was repeated in HSE06 in a cell about twice as large, at one k-point. In gaps over 2 eV the levels moved by 0.3% of the gap on average, the relaxation energies by 1.5% of their mean and the barriers by 5% of theirs. In narrower gaps those were 1.3%, 7% and 27%, the last mostly in a few cases. Cross-sections typically moved under twofold, but at worst by over 10⁵ (in Ge). By the later, fuller set of those repeats, about one in nine distances between the minima, and one in seven Huang–Rhys factors, moved by 10% or more. Searching 26 crossings in all coordinates changed their barriers by about 20% of their mean, and lowered 5 by over 0.1 eV. In a small cell, VASP's HSE06 repeated 172 sums of the two relaxation energies to 0.3% of their mean in the wider gaps, and to 0.5% in the narrower. In one more it ended in another electronic state, and was 55% higher. A barrier that rests on an extended curve is rough. Searching 47 defects again, with three times the random moves, found a state that was over 0.1 eV lower at 5 of their 154 stable charges (3%), all in oxides.", "definitions": "Q is the mass-weighted distance along the straight line from the higher charge's minimum (x = 0) to the lower's (x = 1). A charge's relaxation energy is its energy at the other's structure above its own minimum. Its phonon energy is from the cell's curvature along Q about that minimum, and its Huang–Rhys factor counts the phonons in its relaxation. A barrier on the curves is the least classical energy at which the two states meet, with the carrier at its band's edge. Tunnelling or a crossing off the line can make a real activation energy far lower, and a repulsive centre's field adds to it. Marcus's is (released − λ)²/4λ, for the mean relaxation energy λ, where the two are within twofold. A capture is inverted if it releases more than the final charge's relaxation energy. Light's energies are vertical ones, between the level and that band's edge. They're given where they lie in the gap and both charges keep the carrier on the defect, and don't show that it glows. A width is at half height, for a Gaussian. It takes one vibration along the line for all those in the cell, and so is narrower than they would give wherever soft and stiff ones both take part. A cross-section is for direct capture by many phonons alone, into one final structure, and is the coefficient over √(3kT/m), with the density-of-states mass. It leaves out capture through excited or hydrogen-like states, other vibrations, Auger capture and light, so a real one can be far larger. The carrier is taken to be in its band, though many oxides trap holes by themselves. A host's atom between the sites, with an empty site beside it, has sometimes just swung aside by about 1 Å, with its bonds whole. A small v is a vacancy.", "band_gap_eV": {"HSE06": 5.59, "DD-r²SCAN": 6.65, "HISS": 6.62, "r²SCAN": 4.91}, "level_above_valence_band_eV": {"HSE06": 0.85, "DD-r²SCAN": 1.29, "HISS": 1.07, "r²SCAN": 0.51}, "distance_between_the_minima_u½Å": {"HSE06": 0.94, "DD-r²SCAN": 0.91, "HISS": 0.96, "r²SCAN": 0.85}, "longest_move_of_an_atom_Å": {"HSE06": 0.07, "DD-r²SCAN": 0.07, "HISS": 0.07, "r²SCAN": 0.06}, "part_of_each_relaxation_energy_from_ions_beyond_the_cell_eV": 0.2, "states": [{"charge": 2, "net_spin_μB": 1, "structure_in_HSE06": "One Ru lies on a 4-fold site of Al, with 4 N at 1.86 to 1.97 Å.", "relaxation_energy_eV": {"HSE06": 0.6, "DD-r²SCAN": 0.62, "HISS": 0.66, "r²SCAN": 0.55}, "phonon_energy_meV": {"HSE06": 62, "DD-r²SCAN": 66, "HISS": 66, "r²SCAN": 64}, "Huang_Rhys_factor": {"HSE06": 8.2, "DD-r²SCAN": 8.2, "HISS": 8.8, "r²SCAN": 7.2}}, {"charge": 1, "net_spin_μB": 0, "structure_in_HSE06": "One Ru lies on a 4-fold site of Al, with 4 N at 1.93 to 2.04 Å.", "relaxation_energy_eV": {"HSE06": 0.63, "DD-r²SCAN": 0.65, "HISS": 0.7, "r²SCAN": 0.57}, "phonon_energy_meV": {"HSE06": 63, "DD-r²SCAN": 67, "HISS": 67, "r²SCAN": 65}, "Huang_Rhys_factor": {"HSE06": 8.5, "DD-r²SCAN": 8.5, "HISS": 9.2, "r²SCAN": 7.5}}], "electron_capture": {"reaction": "Ru_Al(+2) + e⁻ → Ru_Al(+1)", "centre": "attractive", "energy_released_eV": {"HSE06": 4.75, "DD-r²SCAN": 5.36, "HISS": 5.55, "r²SCAN": 4.39}, "barrier_on_the_curves_eV": {"HSE06": "over 2.5", "DD-r²SCAN": "over 2.5", "HISS": "over 2.5", "r²SCAN": "over 2.5"}, "Marcus's_barrier_eV": {"HSE06": "over 2.5", "DD-r²SCAN": "over 2.5", "HISS": "over 2.5", "r²SCAN": "over 2.5"}, "emitted_light_eV": {"HSE06": 4.12, "DD-r²SCAN": 4.71, "HISS": 4.85, "r²SCAN": 3.82}, "its_width_at_0_K_eV": {"HSE06": 0.53, "DD-r²SCAN": 0.55, "HISS": 0.56, "r²SCAN": 0.51}, "absorbed_light_that_frees_the_carrier_eV": {"HSE06": 5.35, "DD-r²SCAN": 5.99, "HISS": 6.21}, "doubts_on_the_cross_section": "In HSE06 the capture releases over three times its relaxation energy, where one vibration gives far too little, and other routes usually take over. The coupling is that of one of several orbitals of nearly the same energy, so the carrier's own may differ. An attractive centre often captures much faster through its hydrogen-like states.", "direct_multiphonon_cross_section_at_300_K_cm²": {"HSE06": "under 1e-24", "DD-r²SCAN": "under 1e-24", "HISS": "under 1e-24", "r²SCAN": "under 1e-24"}, "in_HSE06": {"coupling_eV_per_u½Å": 0.0058, "coupling_taken_at": "Ru_Al(+1)", "Sommerfeld_factor_at_300_K": 22.0}}, "hole_capture": {"reaction": "Ru_Al(+1) + h⁺ → Ru_Al(+2)", "centre": "repulsive", "energy_released_eV": {"HSE06": 0.85, "DD-r²SCAN": 1.29, "HISS": 1.07, "r²SCAN": 0.51}, "barrier_rests_on_an_extended_curve_in": "HSE06, DD-r²SCAN and HISS", "barrier_on_the_curves_eV": {"HSE06": 0.03, "HISS": 0.07, "r²SCAN": 0.0}, "Marcus's_barrier_eV": {"HSE06": 0.02, "DD-r²SCAN": 0.16, "HISS": 0.06, "r²SCAN": 0.0}, "emitted_light_eV": {"HSE06": 0.24, "DD-r²SCAN": 0.66, "HISS": 0.41}, "its_width_at_0_K_eV": {"DD-r²SCAN": 0.52}, "absorbed_light_that_frees_the_carrier_eV": {"HSE06": 1.48, "DD-r²SCAN": 1.94, "HISS": 1.77, "r²SCAN": 1.08}, "doubts_on_the_cross_section": "The coupling along the line is very weak, as it is where symmetry forbids it, so other vibrations, or a band just past the edge, may carry the capture.", "direct_multiphonon_cross_section_at_300_K_cm²": {"HSE06": 3.2e-22, "DD-r²SCAN": 2.7e-23, "HISS": 1.6e-22, "r²SCAN": 3.9e-22}, "its_range_among_the_hybrids_in_decades": 1.1, "in_HSE06": {"coupling_eV_per_u½Å": 0.0004, "coupling_taken_at": "Ru_Al(+2)", "Sommerfeld_factor_at_300_K": 0.0011, "coefficient_at_300_K_cm³_per_s": 3e-15, "cross_section_cm²": {"150 K": 4e-23, "450 K": 8.6e-22}, "its_activation_energy_near_300_K_eV": 0.07}}, "agreement_between_methods": {"the_level_lies": {"in the gap's lower half": "HSE06, DD-r²SCAN, HISS and r²SCAN"}, "the_lower_barrier_on_the_curves_is": {"the hole's": "HSE06, DD-r²SCAN, HISS and r²SCAN"}, "the_electron's_capture_is": {"inverted": "HSE06, DD-r²SCAN, HISS and r²SCAN"}, "the_hole's_capture_is": {"inverted": "HSE06, DD-r²SCAN and HISS", "not inverted": "r²SCAN"}, "range_of_λ_among_the_hybrids_as_percent_of_its_mean": 10}, "atoms_in_HSE06": {"orbital_that_takes_the_carrier": "By Löwdin's projections at x = 0.5 and one k-point, which can make like atoms differ, it has 63% on Ru1 (mostly d), 8% on N1 (mostly p), 7% on N2 (mostly p) and 6% on N4 (mostly p), and 1% on the half of the atoms that is furthest from the defect.", "bonds_and_near_distances_that_change_most_Å_from_+2_to_+1": ["Al1–N1 1.995 → 1.925", "N4–Ru1 1.966 → 2.035", "N1–Ru1 1.861 → 1.930", "N2–Ru1 1.868 → 1.931", "Al2–N2 1.986 → 1.924", "N2–Al3 1.975 → 1.915"], "columns": "atom | place at x = 0, in Å from the defect's middle | move to x = 1, in Å | moments at x = 0 and 1, in μB | Bader charges likewise", "nearest_atoms": ["Ru1 | 0.00 0.00 0.00 | 0.04 -0.02 -0.02 | 0.65 0.00 | 1.51 1.30", "N1 | -1.53 -0.95 -0.44 | -0.05 -0.01 -0.02 | 0.08 0.00 | -1.85 -2.00", "N2 | 0.07 1.81 -0.45 | -0.02 0.05 -0.02 | 0.07 0.00 | -1.85 -2.00", "N3 | 1.62 -0.92 -0.47 | 0.06 -0.04 0.00 | 0.02 0.00 | -1.91 -2.00", "N4 | 0.05 -0.02 1.97 | 0.00 0.00 0.05 | 0.05 0.00 | -1.94 -2.07", "Al1 | -1.54 -0.94 -2.44 | -0.01 0.00 0.05 | 0.01 0.00 | 2.48 2.48", "Al2 | 0.05 1.81 -2.44 | 0.00 0.01 0.05 | 0.01 0.00 | 2.48 2.48", "Al3 | -1.57 2.72 0.17 | 0.02 -0.01 0.00 | 0.01 0.00 | 2.48 2.48"]}, "curves_in_HSE06": {"columns": "x | Q in u½Å | the cell's energy in eV above its own minimum, of Ru_Al(+2) | of Ru_Al(+1). Brackets mark a point that the curve leaves out, as one charge's electrons are changing their state there or before it, and a dash one that wasn't obtained.", "points": ["-2.44 | -2.30 | 2.606 | 5.144", "-1.81 | -1.70 | 1.405 | 3.411", "-1.19 | -1.12 | 0.605 | 2.079", "-0.58 | -0.55 | 0.143 | 1.082", "0.00 | 0.00 | 0.000 | 0.430", "0.25 | 0.24 | 0.026 | 0.242", "0.50 | 0.47 | 0.102 | 0.107", "0.75 | 0.71 | 0.229 | 0.027", "1.00 | 0.94 | 0.401 | 0.000", "1.57 | 1.48 | (0.906) | 0.140", "2.19 | 2.06 | – | 0.599", "2.81 | 2.65 | – | 1.399", "3.48 | 3.28 | – | 2.600"]}, "host_crystal": {"primitive_cell_Å": ["3.1071 0.0000 0.0000", "-1.5536 2.6908 0.0000", "0.0000 0.0000 4.9789"], "supercell_matrix": [[-4, 0, 0], [1, -2, 2], [2, 5, 0]], "nearest_image_Å": 12.4, "means_over_directions_in_r²SCAN": {"optical_permittivity": 4.24, "static_permittivity": 8.23, "mean_longitudinal_optical_phonon_meV": 113}, "masses_of_one_band_and_valley_in_HSE06": {"electron": {"density_of_states": 0.3, "harmonic_mean": 0.3}, "hole": {"density_of_states": 1.6, "harmonic_mean": 0.64}}}, "run_times": ["HSE06 relaxation and search for lower electronic states in our DFT code, 3 runs (160 atoms): 22 to 34 s each on one H200.", "HSE06 in our DFT code: both charges' relaxations, the points of both curves, and the searches for lower electronic states (160 atoms): 143 s on one H200.", "HSE06 relaxation of the perfect supercell, and band edges in the primitive cell, in our DFT code (160 atoms): 16 s on one H200.", "HSE06 electron–phonon couplings with the band edges in our DFT code (160 atoms): 84 s on one H200.", "DD-r²SCAN in our DFT code: both charges' relaxations, the points of both curves, and the searches for lower electronic states (160 atoms): 212 s on one H200.", "DD-r²SCAN relaxation of the perfect supercell, and band edges in the primitive cell, in our DFT code (160 atoms): 17 s on one H200.", "HISS in our DFT code: both charges' relaxations, the points of both curves, and the searches for lower electronic states (160 atoms): 205 s on one H200.", "HISS relaxation of the perfect supercell, and band edges in the primitive cell, in our DFT code (160 atoms): 34 s on one H200.", "r²SCAN in our DFT code: both charges' relaxations, the points of both curves, and the searches for lower electronic states (160 atoms): 536 s on 32 vCPUs (Intel Xeon).", "r²SCAN relaxation of the perfect supercell, and band edges in the primitive cell, in our DFT code (160 atoms): 12 s on one H200."]}